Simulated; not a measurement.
{"formula": "Li3HfV2Se6", "space_group": "C2/m", "property": "relaxed structure and formation energy", "method": {"name": "r²SCAN", "program": "dft", "known_error": "On compounds other than oxides and halides in our tests, it missed measured formation enthalpies by 0.06 eV per atom and volumes by 1.6% on average. Its competing phases and elements may have used any of our builds. Put on one zero, their energies agreed within 0.13 meV per atom in nine of ten, but about one magnetic run in fifty ended in another state."}, "notes": ["A learned potential took the relaxation's first steps, and DFT finished it. No distortion of lower symmetry was looked for, except any that an order of spins or orbitals brings, so the crystal may be unstable against one.", "The values with spin–orbit coupling rest on a further run, with no atom moved and the spins started along c. All the others leave it out.", "The hull is built from a list of measured and predicted phases of these elements, in the same method. Most of those were relaxed by a learned potential and then loosely by DFT, which in a few left the potential's cell as it was.", "In our tests the cohesive energies of 22 transition metals missed by 0.4 eV per atom on average, and a compound carries its elements' errors in proportion.", "A label such as Li1 counts that element's sites, in the structure's order.", "The formation energy is relative to bcc Li, hcp Hf, bcc V and trigonal Se.", "Our list of phases has no other structure of this formula, so none was compared.", "Its gap is called direct or indirect in the zone of the magnetic cell, which is twice as large as the crystal's primitive cell and folds its bands.", "r²SCAN can choose the wrong magnetic order, or give one to a crystal that really has none."], "caution": "Some of these results are doubtful; see the notes after them.", "values": {"formation_energy_eV_per_atom": -1.336, "energy_above_hull_meV_per_atom": 1, "cohesive_energy_eV_per_atom": 4.3, "band_gap_eV": 0.41, "gap_is_direct": false, "least_direct_gap_eV": 0.42, "density_g_per_cm3": 5.53, "volume_Å3_per_atom": 19.39, "magnetic_order": "antiferromagnetic", "kind_of_order_is_decided_in_this_method": true, "net_moment_μB_per_formula_unit": 0.0, "formation_energy_with_spin_orbit_eV_per_atom": -1.334, "band_gap_with_spin_orbit_eV": 0.4, "dimensions_of_bonding": 3, "is_polar": false, "nearest_neighbours_Å": {"V–Se": 2.6, "Hf–Se": 2.65, "Li–Se": 2.71}, "neighbours": {"Li1": "6 Se (2 at 2.71 and 4 at 2.74 Å) [LiSe₆ octahedron, angles 85 to 95°]", "Li2": "6 Se (2 at 2.74 and 4 at 2.75 Å) [LiSe₆ octahedron, angles 85 to 97°]", "Hf": "6 Se (2 at 2.65 and 4 at 2.67 Å) [HfSe₆ octahedron]", "V": "6 Se (2 at 2.60, 2 at 2.62 and 2 at 2.66 Å) [VSe₆ octahedron, angles 86 to 93°]", "Se1": "1 Hf at 2.65 Å, 2 V at 2.66 Å and 3 Li (1 at 2.71 and 2 at 2.75 Å)", "Se2": "2 V at 2.60 and 2.62 Å, 1 Hf at 2.67 Å and 3 Li (2 at 2.74 and 1 at 2.75 Å)"}, "shortest_distances_of_other_pairs_Å": {"Li–Li": 3.65, "V–V": 3.65, "Hf–V": 3.69, "Li–Hf": 3.85, "Li–V": 3.86}, "lowest_mixture_of_other_formulas": [{"formula": "Li2HfSe3", "space_group": "C2/m", "share_of_atoms": 0.5, "formation_energy_eV_per_atom": -1.529, "structure_is_from": "Alexandria"}, {"formula": "V3Se4", "space_group": "C2/m", "share_of_atoms": 0.292, "formation_energy_eV_per_atom": -1.047, "structure_is_from": "the Materials Project"}, {"formula": "Li2Se", "space_group": "Fm-3m", "share_of_atoms": 0.125, "formation_energy_eV_per_atom": -1.429, "structure_is_from": "the Materials Project"}, {"formula": "VSe", "space_group": "P6_3/mmc", "share_of_atoms": 0.083, "formation_energy_eV_per_atom": -1.059, "structure_is_from": "the Materials Project"}], "energy_above_that_mixture_meV_per_atom": 1}, "structure": {"cell": {"a": 6.429, "b": 11.274, "c": 6.772, "beta": 108.53}, "sites": [["Li", "2a", 0, 0, 0], ["Li", "4g", 0, 0.3382, 0], ["Hf", "2d", 0, 0.5, 0.5], ["V", "4h", 0, 0.1729, 0.5], ["Se", "4i", 0.2366, 0, 0.7319], ["Se", "8j", 0.2499, 0.3318, 0.7391]], "relaxed_in": "r²SCAN", "before_relaxation": {"source": "a calculated one from the Alexandria database", "space_group": "C2/m", "cell": {"a": 6.476, "b": 11.224, "c": 6.773, "beta": 108.61}, "sites": [["Li", "2a", 0, 0, 0], ["Li", "4g", 0, 0.3368, 0], ["Hf", "2d", 0, 0.5, 0.5], ["V", "4h", 0, 0.1679, 0.5], ["Se", "4i", 0.2369, 0, 0.7358], ["Se", "8j", 0.2499, 0.3295, 0.737]]}}, "notes_on_the_results": {"notes": ["Through its 6 Se, each Li shares edges with 6 Li, 2 Hf and 4 V, and corners with 2 Hf and 4 V. Through its 6 Se, Hf shares edges with 6 Li and 6 V, and corners with 6 Li. Through its 6 Se, V shares edges with 6 Li, 3 Hf and 3 V, and corners with 6 Li.", "In its magnetic order, a distortion strains the crystal by up to 0.7% and shifts atoms by up to 0.10 Å, which is averaged out in the structure that is given. Before that averaging, V has 6 Se at 2.56 to 2.67 Å.", "Without a U, the gap in r²SCAN of a compound with moments on an open d shell can be several times too narrow."]}, "run_times": {"relaxation_and_ground_state": ["The learned potential PET-OMat, first guess at the structure, which DFT may not use (12 atoms): 7 s on 4 vCPUs (Intel Xeon).", "r²SCAN single point, 2 runs (12 atoms): 29 s (36 k-points, spin-polarised) and 31 s (160 k-points, light settings) on 4 vCPUs (Intel Xeon).", "r²SCAN single point, 26 runs (spin-polarised): from 9 s (12 atoms, 192 k-points, light settings) to 4.0 min (48 atoms, 48 k-points, light settings) on 16 vCPUs, summing to 29 min.", "r²SCAN relaxation, 5 runs (spin-polarised): from 43 s (12 atoms, 180 k-points, 6 steps) to 3.6 min (24 atoms, 90 k-points, 7 steps) on 16 vCPUs (Intel Xeon), summing to 9.8 min.", "r²SCAN single point with band energies, 3 runs (24 atoms, spin-polarised): from 37 s (32 k-points, bands at 13 k-points) to 3.2 min (96 k-points, bands at 187 k-points) on 16 vCPUs (Intel Xeon), summing to 5.7 min.", "r²SCAN+SOC single point with band energies (24 atoms, 32 k-points, bands at 13 k-points): 1.7 min on 16 vCPUs (Intel Xeon).", "Together these used 12 vCPU-hours."]}}